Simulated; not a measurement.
{"formula": "CaMnGe2O6", "space_group": "C2/c", "property": "orbital make-up of the electronic states", "method": {"name": "r²SCAN+U (U = 1.7 eV on Mn), with Löwdin's projections of the states", "program": "our DFT code", "known_error": "In our tests on eleven compounds of Cr to Ni, VASP's U, which acts on other orbitals than our DFT code's, gave the d states 1 to 9 points more of the valence edge, in one made the lowest empty state another band's, and moved the d states' centre up by up to 0.4 eV and the anion's p down by up to 0.6 in the five where those were compared, while another choice of orbitals often changes a share by 10 to 60% of itself."}, "notes": ["Our DFT code projects the states on free atoms' orbitals, made orthogonal by Löwdin's method, and our own script averages over energy, so counts and shares are approximate.", "A shell's centre is the mean energy of the middle 80% of its filled states, over all its element's atoms, and its marks are the means around their 10% and 90% points. Its count includes its share of the bonds, so a formally empty shell has one too.", "What a shell has below the lowest energy that is counted, as in the 2s bands of N, O and F, is left out, so its count can be short.", "Energies are from the valence-band top, and states are counted down to −12 eV, or −17 for Ge 4s. A shell may have gaps between its marks, so its centre is a mean and needn't be a level. Weight in a distant band can pull a mark far out, and the centre too.", "The U lowers the filled states of the shell that it acts on and raises the empty ones, so these figures depend on its size.", "The shares of the highest filled and the lowest empty state are means over any states that are degenerate with them. Those within 0.3 eV can differ, since a flatter band nearby can outweigh that state.", "The empty d shell of Ca is projected on for the shares, and not for the counts.", "The d shell of Ca is wide enough to take in part of the neighbours' states, so its weight in the filled states can be too high.", "The remaining notes are on the crystal's structure and ground state.", "In our tests on oxides of divalent Mn or Ni, the gap in r²SCAN with a U was mostly too narrow, by up to 1.8 eV.", "r²SCAN+U can choose the wrong magnetic order, or give one to a crystal that really has none."], "caution": "Some of these results are doubtful; see the notes after them.", "values": {"filled_shells": {"Mn 3d": {"electrons_per_atom": 5.2, "centre_eV": -2.17, "lower_mark_eV": -4.9, "upper_mark_eV": -0.2}, "Ge 4s": {"electrons_per_atom": 0.5, "centre_eV": -8.84, "lower_mark_eV": -10.1, "upper_mark_eV": -6.2}, "Ge 4p": {"electrons_per_atom": 1.0, "centre_eV": -5.8, "lower_mark_eV": -7.5, "upper_mark_eV": -3.5}, "O 2p": {"electrons_per_atom": 5.1, "centre_eV": -4.12, "lower_mark_eV": -7.2, "upper_mark_eV": -2.2}}, "shares_within_0.3_eV_of_the_valence_band_top_percent": {"Mn 3d": 57, "O 2p": 36, "Ge 4p": 2, "Ge 4s": 1, "the rest": 4}, "shares_within_0.3_eV_of_the_conduction_band_bottom_percent": {"Ge 4s": 25, "O 2p": 14, "Ge 4p": 1, "Mn 3d": 1, "the rest": 58}, "shares_of_the_highest_filled_state_percent": {"Mn 3d": 55, "O 2p": 39, "Ge 4p": 1, "the rest": 4}, "shares_of_the_lowest_empty_state_percent": {"Ge 4s": 25, "O 2p": 11, "Mn 3d": 1, "the rest": 63}}, "structure": {"cell": {"a": 10.294, "b": 9.107, "c": 5.465, "beta": 104.16}, "sites": [["Ca", "4e", 0, 0.1938, 0.25], ["Mn", "4e", 0, 0.5909, 0.25], ["Ge", "8f", 0.2139, 0.098, 0.7667], ["O", "8f", 0.1133, 0.4033, 0.1426], ["O", "8f", 0.1338, 0.2569, 0.6477], ["O", "8f", 0.1432, 0.0324, 0.0171]], "relaxed_in": "r²SCAN+U (U = 1.7 eV on Mn)", "starting_structure": "a calculated one from the Materials Project"}, "ground_state": {"method": "r²SCAN+U", "program": "our DFT code", "energy_above_hull_meV_per_atom": 0, "magnetic_order": "antiferromagnetic"}, "notes_on_the_results": {"notes": ["The rest of the states lies in shells that aren't named, such as most elements' outer s, or in no orbital, as between the atoms. At the conduction-band bottom it is so large that the named shells are a poor description. Most metals' empty p shells aren't projected on, so their neighbours' counts and shares take in part of that weight.", "The remaining notes are on the crystal's structure and ground state.", "The crystal's relaxation began in space group P2_1/c with 40 atoms in the primitive cell, and ended within 0.03 Å of the higher symmetry of space group C2/c."]}, "run_times": {"this_property": ["Our DFT code, r²SCAN+U single point with density of states, 2 runs (40 atoms, 45 k-points, 396-point k-mesh for the density of states, spin-polarised): 8.4 to 9.2 min each on 16 vCPUs (Intel Xeon).", "Of these, the runs added for the analysis of the shells (methods run: r²SCAN+U) used 2.3 vCPU-hours.", "Of these, the runs added for the analysis of the band edges (methods run: r²SCAN+U) used 2.4 vCPU-hours.", "A calculation may also rest on runs that weren't added for it."]}}